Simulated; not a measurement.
{"formula": "MgRh2ZnGa2", "space_group": "P-3m1", "property": "Bader charges", "method": {"name": "r²SCAN, with Bader's analysis of the density", "program": "our DFT code", "known_error": "In our tests on over 100 crystals, our DFT code's and VASP's mean charges of an element differed by 0.01 e in the median, and by about 0.3 e at most, in perchlorates, where our DFT code's match a calculation with all the electrons."}, "notes": ["A Bader charge is not an oxidation state: in a salt it's usually smaller, and in an alloy it also counts how the atoms share the space.", "Our own script averages the atoms' charges, and gives any maximum of the density on a bond between two like atoms of a non-metal or metalloid to those atoms.", "Electrons between the atoms, as in an electride, count as an atom's unless the density has a maximum there."], "structure": {"cell": {"a": 4.317, "c": 5.339}, "sites": [["Mg", "1a", 0, 0, 0], ["Rh", "2d", "1/3", "2/3", 0.3023], ["Zn", "1b", 0, 0, 0.5], ["Ga", "2d", "1/3", "2/3", 0.7895]], "relaxed_in": "r²SCAN", "starting_structure": "a calculated one from the Alexandria database"}, "values": {"mean_charges_e": {"Mg": 1.62, "Rh": -1.06, "Zn": 0.23, "Ga": 0.14}, "mean_basin_volumes_Å3": {"Mg": 5.2, "Rh": 19.7, "Zn": 12.7, "Ga": 14.4}}, "ground_state": {"method": "r²SCAN", "program": "our DFT code", "energy_above_hull_meV_per_atom": 101, "magnetic_order": "none"}, "run_times": {"this_property": ["Our DFT code, r²SCAN single point with Bader charges (6 atoms, 1,152 k-points): 12 s on 4 vCPUs (AMD EPYC)."]}}